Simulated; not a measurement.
{"formula": "UGeS", "space_group": "P4/nmm", "property": "magnetic ground state among collinear orders", "method": {"name": "r²SCAN", "program": "dft", "known_error": "On compounds of Ce, Yb and the actinides in our tests, it told rightly whether a magnet has a net moment or is an antiferromagnet in 29 of 41, and gave moments to 30 of 43 that have no magnetic order."}, "notes": ["The moments are spins alone, and a site's is that within a sphere whose radius is about 0.4 of its atom's shortest bond.", "The values with spin–orbit coupling rest on a further run, with no atom moved and the spins started along c. All the others leave it out.", "A partly filled 5f shell has several states in r²SCAN, and a calculation can end in one that is up to 0.1 eV per atom above the lowest, with another gap and another ranking of the magnetic orders. In our tests, r²SCAN's volumes for metals with moments on uranium ran from 4% too small to 7% too large.", "The moments on uranium are the spins alone, without the orbital moment, which opposes the spin and is usually as large or larger. The real moments on uranium, and their order, may be quite different, and in many such metals they vanish.", "DFT can miss strong correlation in the 5f bands of uranium, so the real states at the Fermi level may be quite different.", "r²SCAN can give a metal moments that are too large, or that the real one lacks, and can choose the wrong order."], "caution": "Some of these results are doubtful; see the notes after them.", "structure": {"origin_choice": 2, "cell": {"a": 3.852, "c": 8.551}, "sites": [["U", "2c", 0.25, 0.25, 0.2881], ["Ge", "2a", 0.75, 0.25, 0], ["S", "2c", 0.25, 0.25, 0.6288]], "relaxed_in": "r²SCAN", "starting_structure": "a calculated one from the Materials Project"}, "values": {"magnetic_order": "antiferromagnetic", "kind_of_order_is_decided_in_this_method": true, "net_moment_μB_per_formula_unit": 0.0, "site_moments_μB": {"U": [2.21, -2.21], "S": [0.04, -0.04]}, "with_spin_orbit": {"sizes_of_spin_moments_μB": {"U": 1.99}}, "without_it_on_the_same_k_points": {"sizes_of_spin_moments_μB": {"U": 2.21}}, "list_of_orders": [{"order": "the ground state's order (spins opposed in none of the U–U pairs at 3.85 Å, none at 4.53 Å, none at 5.45 Å and all at 5.58 Å)", "energy_meV_per_magnetic_atom": -9.4}, {"order": "spins opposed in none of the U–U pairs at 3.85 Å, all at 4.53 Å, none at 5.45 Å and all at 5.58 Å", "energy_meV_per_magnetic_atom": -2.4}, {"order": "spins opposed in none of the U–U pairs at 3.85 Å, all at 4.53 Å, none at 5.45 Å and none at 5.58 Å", "energy_meV_per_magnetic_atom": -0.6}, {"order": "parallel spins", "energy_meV_per_magnetic_atom": 0}, {"order": "spins opposed in half of the U–U pairs at 3.85 Å, half at 4.53 Å, all at 5.45 Å and half at 5.58 Å", "energy_meV_per_magnetic_atom": 23}]}, "measured": ["The measured magnetic order is antiferromagnetic, down to 4.2 K, by magnetic measurements (quoted by Zygmunt and Czopnik, Physica Status Solidi (a), 1973).", "A real order can be non-collinear, or repeat over a longer distance than any of the few arrangements that are calculated."], "ground_state": {"method": "r²SCAN", "program": "dft", "energy_above_hull_meV_per_atom": 0}, "notes_on_the_results": {"notes": ["By their coarse meshes of k-points, the list's energies can be several meV off.", "Spins are parallel out to 5.45 Å, and opposed in all of the U–U pairs at 5.63 Å and in none at 7.09 Å. The spins form (001) layers 3.6 to 4.9 Å apart, two up and two down. The pairs that S bridges at over 140° are U–S–U at 5.45 Å (151°), all parallel.", "This is the lowest state found from seven collinear starts. The list's distances and energies, per U, are from rougher runs with fewer k-points, on the structure relaxed from parallel spins. With the two compared states relaxed and with the full k-points, this state lies 11.8 meV per U below parallel spins. The list leaves out further states, from +49 up."]}}